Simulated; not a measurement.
{"formula": "P2Se5", "space_group": "P2_1/c", "property": "relaxed structure and ground state", "method": {"name": "PBE0", "program": "dft", "in_general": "The crystal is relaxed with density functional theory in a plane-wave PAW code, using PBE0, a hybrid functional with a quarter of exact exchange, with spin. DFT starts from a learned potential's guess (PET-MAD or PET-OMat) where that lies near the starting structure, and from the starting structure too where the guess goes far. A few collinear magnetic orders are tried wherever a moment survives, and the relaxation keeps the starting symmetry unless such an order lowers it. All this is at 0 K, for perfectly ordered crystals, without zero-point energy, spin–orbit coupling, a Hubbard U or long-range dispersion forces. Here r²SCAN relaxes each crystal first and searches its magnetic orders. PBE0 then relaxes it again on a coarser k-mesh, and its energy is corrected to the usual mesh by the change that r²SCAN shows between the two. In HSE06, where we tested it, that leaves an error of about 2 meV per atom in an insulator, and up to 20 in a metal. Where both functionals give a crystal no moments and a gap of over 0.15 eV, and r²SCAN shows that the coarser mesh displaces its structure, that is corrected in the same way.", "caveats": ["Here k is in the reciprocal axes of the conventional cell. PBE0 is meant for wide gaps. In our tests, those that it put under 5 eV were 0.5 eV too wide on average, though ZnO's and AgCl's were a little too narrow."]}, "caution": "Some of these results are doubtful; see the notes after them.", "structure": {"cell": {"a": 7.184, "b": 22.424, "c": 6.32, "beta": 115.18}, "sites": [["P", "4e", 0.2035, 0.0496, 0.2879], ["P", "4e", 0.2124, 0.1645, 0.6293], ["Se", "4e", 0.0666, 0.6837, 0.202], ["Se", "4e", 0.0763, 0.6006, 0.4439], ["Se", "4e", 0.2116, 0.0644, 0.6431], ["Se", "4e", 0.5149, 0.6826, 0.9446], ["Se", "4e", 0.5194, 0.6, 0.1863]], "relaxed_in": "PBE0", "starting_structure": "a measured one from the Crystallography Open Database", "before_relaxation": {"space_group": "P2_1/c", "cell": {"a": 6.944, "b": 20.42, "c": 5.836, "beta": 114.15}, "sites": [["P", "4e", 0.2165, 0.0462, 0.2966], ["P", "4e", 0.2263, 0.1668, 0.6957], ["Se", "4e", 0.0584, 0.6918, 0.1571], ["Se", "4e", 0.0705, 0.6048, 0.4359], ["Se", "4e", 0.2267, 0.0569, 0.6822], ["Se", "4e", 0.495, 0.6908, 0.8925], ["Se", "4e", 0.4959, 0.6034, 0.1653]]}}, "values": {"volume_Å3_per_atom": 32.9, "density_g_per_cm3": 3.29, "formation_energy_eV_per_atom": -0.054, "band_gap_eV": 3.13, "least_direct_gap_eV": 3.19, "magnetic_order": "none"}, "measured": ["Measured at 295 K: a = 6.944 Å, b = 20.420 Å, c = 5.836 Å and β = 114.15° (Blachnik et al., Acta Crystallographica C, 1994; COD 2009739). The relaxed volume is 22.0% larger. In the measured cell, the relaxed fractional coordinates put the farthest atom 0.36 Å from its measured place."], "notes_on_the_results": {"notes": ["Relaxed P₂Se₅: space group P2_1/c, 28 atoms in the primitive cell, 32.90 Å³ per atom, 3.29 g/cm³", "Neighbours: P1 and P2 have 3 Se at 2.23 to 2.25 Å. Se1, Se2, Se4 and Se5 have 1 P at 2.23 to 2.24 Å and 1 Se at 2.39 Å (P–Se–Se 102 to 103°). Se3 has 2 P at 2.25 Å (96° apart).", "The strongest bonds, judged by their lengths, form separate P₂Se₅ groups, and the shortest contact between those is Se–Se at 3.79 Å.", "Formation energy: −0.054 eV per atom, from black P (space group Cmce; measured enthalpies usually start from red P or else from white P, which lies higher) and trigonal Se (space group P3_121).", "Magnetism: no moments.", "r²SCAN had relaxed the crystal to 29.14 Å³ per atom.", "Band gap (PBE0): 3.13 eV, indirect, from a point near k = (0.18, 0.17, −0.43) to a point near k = (0.34, 0, −0.03). The least direct gap is 3.19 eV, at a point near k = (0.15, 0, −0.46). On this structure r²SCAN's gap is 1.70 eV, and its least direct gap is 1.76 eV. Here k is in the reciprocal axes of the conventional cell. PBE0 is meant for wide gaps. In our tests, those that it put under 5 eV were 0.5 eV too wide on average, though ZnO's and AgCl's were a little too narrow."], "on_the_method": {"caveats": ["Its layers, chains or molecules are all but unbound in this functional, so its volume probably depends on where the relaxation stopped."]}}, "run_times": {"this_calculation": ["r²SCAN single point, 2 runs (28 atoms): 21 s (40 k-points) and 28 s (12 k-points, spin-polarised) on 16 vCPUs (Intel Xeon).", "r²SCAN single point (28 atoms, 10 k-points): 13 s on 4 vCPUs (AMD EPYC).", "r²SCAN relaxation, 2 runs (28 atoms): 33 s (12 k-points, 10 steps) and 67 s (54 k-points, 2 steps) on 16 vCPUs (AMD EPYC).", "PBE0 relaxation (28 atoms, 10 k-points, 10 steps): 2.3 min on 32 vCPUs (AMD EPYC).", "r²SCAN single point with band energies, 3 runs (28 atoms, 12 k-points): from 23 s (bands at 33 k-points) to 58 s (bands at 69 k-points) on 16 vCPUs, summing to 2.1 min.", "PBE0 single point with band energies (28 atoms, 9 k-points, bands at 4 k-points): 44 s on 32 vCPUs (AMD EPYC).", "Together these used 2.9 vCPU-hours."]}}